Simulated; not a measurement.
{"formula": "TaVB4", "space_group": "P6/mmm", "property": "Bader charges", "method": {"name": "r²SCAN, with Bader's analysis of the density", "program": "our DFT code", "known_error": "In our tests on over 100 crystals, our DFT code's and VASP's mean charges of an element differed by 0.01 e in the median, and by about 0.3 e at most, in perchlorates, where our DFT code's match a calculation with all the electrons."}, "notes": ["A Bader charge is not an oxidation state: in a salt it's usually smaller, and in an alloy it also counts how the atoms share the space.", "Our own script averages the atoms' charges, and gives any maximum of the density on a bond between two like atoms of a non-metal or metalloid to those atoms.", "Electrons between the atoms, as in an electride, count as an atom's unless the density has a maximum there.", "The values leave out spin–orbit coupling."], "caution": "The crystal's structure or ground state is in some doubt; see the notes after the results.", "values": {"mean_charges_e": {"Ta": 1.55, "V": 1.29, "B": -0.71}, "mean_basin_volumes_Å3": {"Ta": 11.1, "V": 8.2, "B": 7.9}}, "structure": {"cell": {"a": 3.044, "c": 6.346}, "sites": [["Ta", "1a", 0, 0, 0], ["V", "1b", 0, 0, 0.5], ["B", "4h", "1/3", "2/3", 0.2622]], "relaxed_in": "r²SCAN", "starting_structure": "a calculated one from the Materials Project"}, "ground_state": {"method": "r²SCAN", "program": "our DFT code", "energy_above_hull_meV_per_atom": 35, "magnetic_order": "antiferromagnetic"}, "notes_on_the_results": {"notes": ["The remaining notes are on the crystal's structure and ground state.", "Only some starts reach its moments, and DFT often gives such a metal moments that the real one lacks, so this one's may not be real."]}, "run_times": {"this_property": ["Our DFT code, r²SCAN single point with Bader charges (12 atoms, 1,024 k-points, spin-polarised): 23 s on 16 vCPUs (AMD EPYC)."]}}